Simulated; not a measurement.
{"formula": "Ba3As4P", "space_group": "Pnma", "property": "orbital make-up of the electronic states", "method": {"name": "r²SCAN+rVV10, with Löwdin's projections of the states", "program": "our DFT code", "known_error": "In our tests on 61 crystals, our DFT code and VASP agreed within 0.05 eV on a centre and 1 point on a share nine times in ten, but another choice of orbitals often changes a share by 10 to 60% of itself, and typically moves a centre by 0.1 eV, or by 0.3 for an early metal's d and 0.7 for a metal's p."}, "notes": ["Our DFT code projects the states on free atoms' orbitals, made orthogonal by Löwdin's method, and our own script averages over energy, so counts and shares are approximate.", "A shell's centre is the mean energy of the middle 80% of its filled states, over all its element's atoms, and its marks are the means around their 10% and 90% points. Its count includes its share of the bonds, so a formally empty shell has one too.", "Energies are from the Fermi level, and states are counted down to −17 eV. A shell may have gaps between its marks, so its centre is a mean and needn't be a level. Weight in a distant band can pull a mark far out, and the centre too.", "Densities of states are of both spins, and are converged to about 5%, except beside narrow peaks and in dips. Those at the Fermi level are averaged over about 0.1 eV, so beside a steep edge they take in its tail.", "The rest of the states lies in shells that aren't named, such as most elements' outer s, or in no orbital, as between the atoms. Most metals' empty p shells aren't projected on, so their neighbours' counts and shares take in part of that weight.", "The empty d shell of Ba is projected on for the shares, and not for the counts.", "The d shell of Ba is wide enough to take in part of the neighbours' states, so its weight at the Fermi level can be too high.", "These states are calculated without spin–orbit coupling, which would split Ba 5p."], "structure": {"cell": {"a": 8.368, "b": 11.571, "c": 9.919}, "sites": [["Ba", "4c", 0.1339, 0.25, 0.0823], ["Ba", "8d", 0.0289, 0.5484, 0.3142], ["As", "4c", 0.0367, 0.25, 0.4171], ["As", "4c", 0.2118, 0.25, 0.77], ["As", "8d", 0.1332, 0.5396, 0.9781], ["P", "4c", 0.2625, 0.25, 0.5474]], "relaxed_in": "r²SCAN+rVV10", "starting_structure": "a calculated one from the Alexandria database"}, "values": {"filled_shells": {"Ba 5p": {"electrons_per_atom": 6.0, "centre_eV": -13.81, "lower_mark_eV": -14.3, "upper_mark_eV": -12.9}, "As 4s": {"electrons_per_atom": 1.8, "centre_eV": -10.5, "lower_mark_eV": -13.6, "upper_mark_eV": -6.4}, "As 4p": {"electrons_per_atom": 4.2, "centre_eV": -2.5, "lower_mark_eV": -6.6, "upper_mark_eV": -1.0}, "P 3p": {"electrons_per_atom": 3.3, "centre_eV": -5.08, "lower_mark_eV": -10.8, "upper_mark_eV": -2.2}}, "states_at_the_fermi_level_per_eV_per_atom": 0.1, "mean_states_per_eV_per_atom_in_ranges_from_the_fermi_level": {"−1.5 to 0 eV": 0.45, "−0.3 to 0 eV": 0.098, "0 to 0.3 eV": 0.31, "0 to 1.5 eV": 0.3}, "shares_at_the_fermi_level_percent": {"As 4p": 56, "Ba 5d": 15, "P 3p": 14, "As 4s": 3, "the rest": 12}, "states_at_the_fermi_level_per_eV_per_atom_of_its_element": {"Ba 5d": 0.041, "As 4s": 0.006, "As 4p": 0.11, "P 3p": 0.12}}, "ground_state": {"method": "r²SCAN+rVV10", "program": "our DFT code", "energy_above_hull_meV_per_atom": 92, "magnetic_order": "none"}, "notes_on_the_results": {"notes": ["Within 1.5 eV of the Fermi level the density of states, per eV and atom and averaged over about 0.1 eV, is highest (1.19) at −1.15 eV. It stays above half of that from −1.33 to −0.88 eV. Within 1.5 eV of the Fermi level it is lowest (0.076) at −0.05 eV."]}, "run_times": {"this_property": ["Our DFT code, r²SCAN+rVV10 single point with density of states, 2 runs (32 atoms, 60 k-points, 336-point k-mesh for the density of states): 2.9 to 3.1 min each on 16 vCPUs (Intel Xeon).", "Of these, the runs added for the analysis of the shells (methods run: r²SCAN+rVV10) used 46 vCPU-minutes.", "Of these, the runs added for the analysis of the Fermi level (methods run: r²SCAN+rVV10) used 49 vCPU-minutes.", "A calculation may also rest on runs that weren't added for it."]}}